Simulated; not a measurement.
{"formula": "SrCuAs", "space_group": "P6_3/mmc", "property": "vacancy", "of": {"defect": "Cu vacancy", "charge": 0}, "method": {"name": "r²SCAN supercell, relaxed in a fixed cell", "program": "dft", "known_error": "In 25 pure metals the vacancy's energy was 0.3 eV from the measured one on average and up to 1.1 eV off, and five vacancies other than O's in compounds with a gap were 0.2 to 1.1 eV too low; no alloy or metallic compound was checked, and of magnetic compounds only two oxides, whose O vacancies were 0.3 and 0.9 eV too high."}, "notes": ["It is in a supercell of 60 atoms that repeats every 11.2 Å.", "This functional tends to spread holes that may really be localised, with a distortion and a deep level, and no starting structure was made to localise a single one.", "Only the neutral defect was calculated, though in a crystal with a gap a charged one may cost less."], "caution": "Some of these results are doubtful; see the notes after them.", "values": {"formation_energy_with_its_atom_put_in_its_element_eV": -0.17, "the_same_with_no_atom_moved_eV": 0.01, "element_as": "fcc Cu (space group Fm-3m)", "change_of_net_moment_muB": null}, "structure": {"cell": {"a": 4.248, "c": 8.566}, "sites": [["Sr", "2a", 0, 0, 0], ["Cu", "2c", "1/3", "2/3", 0.25], ["As", "2d", "1/3", "2/3", 0.75]], "relaxed_in": "r²SCAN", "starting_structure": "a calculated one from the Materials Project"}, "ground_state": {"method": "r²SCAN", "program": "dft", "energy_above_hull_meV_per_atom": 0, "magnetic_order": "none"}, "notes_on_the_results": {"notes": ["Since its energy is below zero, the perfect crystal would give up some Cu to the element.", "Relaxing moves the nearest atoms: 3 As by 0.09 Å outwards.", "It has no moment in this cell, where both spins share an odd number of electrons equally, though a lone vacancy would have at least one unpaired. The crystal's gap in r²SCAN is 0.11 eV, and the vacancy leaves 1.0 holes in the valence band or near it. Electrons or holes crowd the band of so small a cell, and an estimate of that, 0.26 eV, has been taken off the energy. Even so, the vacancy's energy can lie 0.5 eV from a lone one's.", "A learned potential (PET-OMat) gave DFT its first guess, and found no other low minimum by pushing the atoms around this vacancy.", "The remaining notes are on the crystal's structure and ground state.", "In r²SCAN, a gap as narrow as this crystal's is often half the real one, or less."]}, "run_times": {"this_property": ["The learned potential PET-OMat, relaxations of a supercell with a vacancy (59 atoms, 1 defect position): 31 s on 16 vCPUs (AMD EPYC).", "r²SCAN relaxation in a fixed cell, 2 runs (8 k-points, 4 steps): 52 s (59 atoms) and 59 s (60 atoms) on 16 vCPUs (AMD EPYC).", "r²SCAN single point, 4 runs (59 atoms): from 31 s (8 k-points) to 1.8 min (36 k-points) on 16 vCPUs (AMD EPYC), summing to 4.2 min.", "r²SCAN single point, 2 runs (6 atoms): 12 s (80 k-points) and 21 s (360 k-points) on 4 vCPUs (AMD EPYC).", "Together these used 1.8 vCPU-hours.", "Its runs, timed or not, include those on the perfect crystal, but not any shared ones behind its element's energy."]}}